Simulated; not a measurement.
{"formula": "Sc2MgPd4Zn", "space_group": "R-3m", "property": "Bader charges", "method": {"name": "r²SCAN, with Bader's analysis of the density", "program": "our DFT code", "known_error": "In our tests on over 100 crystals, our DFT code's and VASP's mean charges of an element differed by 0.01 e in the median, and by about 0.3 e at most, in perchlorates, where our DFT code's match a calculation with all the electrons."}, "notes": ["Sites are numbered by element in the order of the structure's list, and are given only where an element's atoms differ by 0.05 e or more.", "A Bader charge is not an oxidation state: in a salt it's usually smaller, and in an alloy it also counts how the atoms share the space.", "Our own script averages the atoms' charges, and gives any maximum of the density on a bond between two like atoms of a non-metal or metalloid to those atoms.", "Electrons between the atoms, as in an electride, count as an atom's unless the density has a maximum there."], "structure": {"cell": {"a": 4.517, "c": 22.133}, "sites": [["Sc", "6c", 0, 0, 0.2476], ["Mg", "3a", 0, 0, 0], ["Pd", "6c", 0, 0, 0.1253], ["Pd", "6c", 0, 0, 0.3761], ["Zn", "3b", 0, 0, 0.5]], "relaxed_in": "r²SCAN", "starting_structure": "a calculated one from the Alexandria database"}, "values": {"mean_charges_e": {"Sc": 1.64, "Mg": 1.57, "Pd": -1.26, "Zn": 0.2}, "charges_of_unlike_sites_e": {"Pd1": -1.11, "Pd2": -1.41}, "mean_basin_volumes_Å3": {"Sc": 10.2, "Mg": 5.6, "Pd": 22.7, "Zn": 13.6}}, "ground_state": {"method": "r²SCAN", "program": "our DFT code", "energy_above_hull_meV_per_atom": 11, "magnetic_order": "none"}, "run_times": {"this_property": ["Our DFT code, r²SCAN single point with Bader charges (8 atoms, 864 k-points): 26 s on 4 vCPUs (AMD EPYC)."]}}